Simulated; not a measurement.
{"formula": "SnCl2", "space_group": "Pnma", "property": "lattice thermal conductivity", "of": {"temperature_K": 300}, "method": {"name": "the phonons' Boltzmann equation with three-phonon, four-phonon and isotope scattering, and wave-like tunnelling between branches, on forces from r²SCAN+rVV10", "program": "The DFT code, phono3py 4.13 and FourPhonon 1.3, with our own scripts for the force constants", "known_error": "In our tests near 300 K, some in PBEsol, crystals that were too anharmonic for this method or had imaginary modes came out at 0.3 to 4 times the measured value."}, "notes": ["An element's sites are numbered in the order in which the structure lists them.", "Wavevectors q are in the reciprocal axes of the conventional cell.", "The values leave out spin–orbit coupling.", "The remaining notes are on the crystal's structure and ground state.", "The gap of a halide in r²SCAN+rVV10 is typically 25 to 35% too narrow, by our tests."], "caution": "Some of these results are doubtful; see the notes after them.", "structure": {"cell": {"a": 7.827, "b": 4.316, "c": 9.304}, "sites": [["Sn", "4c", 0.2305, 0.25, 0.0708], ["Cl", "4c", 0.0226, 0.25, 0.8479], ["Cl", "4c", 0.143, 0.25, 0.4223]], "relaxed_in": "r²SCAN+rVV10", "starting_structure": "a measured one from the Crystallography Open Database"}, "values": {"conductivity_W_per_m_K": null}, "ground_state": {"method": "r²SCAN+rVV10", "program": "dft", "energy_above_hull_meV_per_atom": 0, "magnetic_order": "none"}, "notes_on_the_results": {"notes": ["The conductivity isn't settled, since at 300 K the calculated widths of its phonons are on average 28.7% of their frequencies, counting none as over 100%, and we trust this perturbation theory only up to 8%. Without four-phonon scattering, whose calculated rates are unsure once they are so high, the mean width would be 17.5%. The fitted force constants give no imaginary phonon.", "Much of the heat would pass by tunnelling between modes, which this method overestimates in a crystal of weakly bound layers, chains or molecules. The solution itself came to 0.55 W/(m K), as a mean over directions. That and the figures below may be far off, and count as no values. In our tests, crystals that were too anharmonic mostly came out at 0.4 to 0.9 times their measured conductivities, but CuI at 4 times. The force constants were fitted to the forces in 118 randomly displaced supercells, with Born charges found by perturbation theory with r²SCAN.", "By direction, the solution came to 0.50 W/(m K) along a, 0.84 along b and 0.31 along c. The lowest isn't settled, since much of it is tunnelling between modes, which this method overestimates across weakly bound layers or chains. The middle principal value, 0.50, may be too high, since 74% of it is tunnelling between modes, which this method overestimates across weakly bound chains or molecules.", "The heat capacity is 1.53 MJ/(m³ K). In displacements as large as classical thermal motion's, the cubic forces are 23% of the harmonic ones. The strongest bonds set that figure, which says little of a loosely held atom. Over all the modes, most of which carry little heat, the phonons' widths are on average 28.7% of their frequencies, and would be 17.5% without four-phonon scattering. Four-phonon collisions make 40% of the scattering of those that carry the heat.", "Half of the heat is carried by phonons below 37 cm⁻¹, and nine tenths below 136, in a spectrum that reaches 257. Half is carried by free paths of over 0.80 nm, in modes that hold 3.5% of the heat capacity. Half is carried by phonons that are faster than 1.5 km/s, and half by those that live longer than 0.54 ps. These medians follow whichever modes still carry the heat, so more scattering can raise them.", "By frequency, in steps of 20 cm⁻¹ from zero, the shares of the heat are 30, 24, 13, 8, 6, 7, 3, 3 and 2%, with 4% above 180. By branch, counted from the lowest at each wavevector, the first 6 carry 21, 15, 7, 5, 5 and 4%, and the other 30 together 43%.", "These are the 8 modes with the largest shares of the heat on this mesh of 735 wavevectors, each with its number of equivalent wavevectors, its frequency, speed and lifetime, and their joint share: branch 2 at q = (1/7, 1/15, 1/7), ×8, 16 cm⁻¹, 1.9 km/s, 8.4 ps, 3.3%; branch 1 at q = (0, 1/15, 0), ×2, 8 cm⁻¹, 1.6 km/s, 35 ps, 3.0%; branch 2 at q = (0, 0, 1/7), ×2, 8 cm⁻¹, 1.5 km/s, 28 ps, 2.0%; branch 2 at q = (0, 1/15, 1/7), ×4, 13 cm⁻¹, 2.1 km/s, 7.2 ps, 1.9%; branch 2 at q = (0, 1/15, 0), ×2, 12 cm⁻¹, 2.4 km/s, 8.8 ps, 1.6%; branch 1 at q = (1/7, 1/15, 0), ×4, 10 cm⁻¹, 1.4 km/s, 13 ps, 1.6%; branch 1 at q = (1/7, 1/15, 1/7), ×8, 11 cm⁻¹, 1.5 km/s, 5.9 ps, 1.5%; branch 1 at q = (1/7, 0, 0), ×2, 7 cm⁻¹, 1.2 km/s, 22 ps, 1.2%. The modes nearest Γ also stand for the longer waves that the mesh misses, so their shares, and those of the lowest frequencies, depend on the mesh. The four-phonon rates are sampled at random, so the lifetime and share of a mode that is scattered mostly that way can be far off.", "It would be 36% higher without four-phonon scattering, the same with one isotope of each element, and 1% lower by relaxation times, which treat every collision as resisting the flow. Tunnelling between modes gives 65% of it, or 0.36 W/(m K), which is left out of the shares of the heat above. Our own correction for the longest sound waves, which phono3py's mesh samples poorly, gives 3% of the conductivity. In grains of 100 nm, whose walls scatter every phonon, it is 0.54 W/(m K), or 98% as much. That includes 0.36 W/(m K) of tunnelling, which was calculated again with the walls' scattering added to the modes' widths. Of the heat in those grains, tunnelling aside, half is carried below 40 cm⁻¹ and nine tenths below 141, and the lowest three branches carry 39%. Tunnelling isn't calculated again for the mean values without four-phonon scattering and with one isotope of each element, but is held at 0.36 W/(m K).", "By the fitted force constants, the lowest optical mode at Γ is 22 cm⁻¹, moving the atoms mostly along b, with 98% of its kinetic energy on Sn; and the lowest mode of the waves that double the cell, at q = (0, 0, 1/2), is 16 cm⁻¹, moving the atoms mostly along a, with 69% of its kinetic energy on Sn and 31% on Cl (17% on Cl1 and 15% on Cl2). Under 40 cm⁻¹ the fit can be off by tens of cm⁻¹, and can hide a weak instability. A mode can be low because its atoms are heavy, so these shares needn't show which atom is held most loosely.", "At 300 K its phonons are strongly damped. Heat then also shifts their frequencies, which is left out, and can change the value by a third or more.", "A separate calculation of its harmonic spectrum, by frozen waves, found no imaginary mode at its own wavevectors."]}, "run_times": {"this_property": ["Drawing of randomly displaced supercells: 2 s on 4 vCPUs (AMD EPYC).", "r²SCAN+rVV10 single point, 80 runs: from 6 s (48 atoms, 4 k-points) to 20 s (60 atoms, 4 k-points) on 16 vCPUs (AMD EPYC), summing to 12 min.", "r²SCAN+rVV10 single point, 42 runs: from 10 s (36 atoms, 3 k-points) to 16 s (36 atoms, 4 k-points) on 4 vCPUs (AMD EPYC), summing to 9.5 min.", "r²SCAN DFPT permittivity and Born charges with their ground state (12 atoms, 36 k-points, further k-points of its own for the field's response): 13 s on 16 vCPUs (AMD EPYC).", "phono3py and FourPhonon, phonon Boltzmann transport with three-phonon scattering and randomly sampled four-phonon processes, after a fit of force constants to given forces (12 atoms, 735 three-phonon q-points): 4.5 min on 16 vCPUs (AMD EPYC).", "Together these used 5.2 vCPU-hours."]}}